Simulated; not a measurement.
{"formula": "Nb4FeCo", "space_group": "I422", "property": "orbital make-up of the electronic states", "method": {"name": "r²SCAN, with Löwdin's projections of the states", "program": "our DFT code", "known_error": "In our tests on 61 crystals, our DFT code and VASP agreed within 0.05 eV on a centre and 1 point on a share nine times in ten, but another choice of orbitals often changes a share by 10 to 60% of itself, and typically moves a centre by 0.1 eV, or by 0.3 for an early metal's d and 0.7 for a metal's p."}, "notes": ["Our DFT code projects the states on free atoms' orbitals, made orthogonal by Löwdin's method, and our own script averages over energy, so counts and shares are approximate.", "A shell's centre is the mean energy of the middle 80% of its filled states, over all its element's atoms, and its marks are the means around their 10% and 90% points. Its count includes its share of the bonds, so a formally empty shell has one too.", "Energies are from the Fermi level, and states are counted down to −12 eV, or −17 for Nb 4d. A shell may have gaps between its marks, so its centre is a mean and needn't be a level. Weight in a distant band can pull a mark far out, and the centre too.", "Densities of states are of both spins, and are converged to about 5%, except beside narrow peaks and in dips. Those at the Fermi level are averaged over about 0.1 eV, so beside a steep edge they take in its tail.", "The rest of the states lies in shells that aren't named, such as most elements' outer s, or in no orbital, as between the atoms. Most metals' empty p shells aren't projected on, so their neighbours' counts and shares take in part of that weight.", "The remaining notes are on the crystal's structure and ground state.", "r²SCAN puts the magnetic metals Cr, Fe and Co too low in energy beside many of their compounds, so one that has been made can seem unstable, most of all where that element is among its competing phases.", "r²SCAN can give a metal moments that are too large, or that the real one lacks, and can choose the wrong order."], "structure": {"cell": {"a": 6.199, "c": 4.915}, "sites": [["Nb", "8j", 0.3401, 0.8401, 0.25], ["Fe", "2a", 0, 0, 0], ["Co", "2b", 0, 0, 0.5]], "relaxed_in": "r²SCAN", "starting_structure": "a calculated one from the Alexandria database"}, "values": {"filled_shells": {"Nb 4d": {"electrons_per_atom": 4.3, "centre_eV": -2.07, "lower_mark_eV": -4.1, "upper_mark_eV": -0.5}, "Fe 3d": {"electrons_per_atom": 6.7, "centre_eV": -2.56, "lower_mark_eV": -4.1, "upper_mark_eV": -0.8}, "Co 3d": {"electrons_per_atom": 7.8, "centre_eV": -2.4, "lower_mark_eV": -3.8, "upper_mark_eV": -0.9}}, "states_at_the_fermi_level_per_eV_per_atom": 0.84, "mean_states_per_eV_per_atom_in_ranges_from_the_fermi_level": {"−1.5 to 0 eV": 1.2, "−0.3 to 0 eV": 0.94, "0 to 0.3 eV": 0.9, "0 to 1.5 eV": 1.0}, "shares_at_the_fermi_level_percent": {"Nb 4d": 61, "Fe 3d": 13, "Co 3d": 12, "the rest": 14}, "states_at_the_fermi_level_per_eV_per_atom_of_its_element": {"Nb 4d": 0.77, "Fe 3d": 0.65, "Co 3d": 0.63}}, "ground_state": {"method": "r²SCAN", "program": "our DFT code", "energy_above_hull_meV_per_atom": 73, "magnetic_order": "antiferromagnetic"}, "notes_on_the_results": {"notes": ["Within 1.5 eV of the Fermi level the density of states, per eV and atom and averaged over about 0.1 eV, is highest (1.55) at −0.85 eV. Within 1.5 eV of the Fermi level it is lowest (0.79) at +0.70 eV."]}, "run_times": {"this_property": ["Our DFT code, r²SCAN single point with density of states (12 atoms, 252 k-points, 1,694-point k-mesh for the density of states, spin-polarised): 48 s on 16 vCPUs (AMD EPYC)."]}}